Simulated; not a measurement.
{"formula": "La2S3", "space_group": "Pnma", "property": "the elastic constants, and the bulk, shear and Young's moduli, in a hybrid", "method": {"name": "small strains in a hybrid, starting from the crystal as relaxed in B3LYP", "program": "dft", "run_in": "B3LYP", "as_run": ["The DFT code strained the relaxed crystal in B3LYP. Its stresses are corrected for a coarse k-mesh by runs of r²SCAN."], "in_general": "The crystal is strained slightly along each independent direction, in the hybrid that relaxed it and its own magnetic order. Each cell's atoms are relaxed on a coarse k-mesh, and r²SCAN's change of stress on a fine one corrects for that, except in a magnetic or correlated insulator, or where a strain nearly closes r²SCAN's gap. The moduli are Hill's means at 0 K. The DFT code relaxes the crystal and each strained cell's atoms, and gives the stresses. Our own scripts combine them and fit the constants."}, "notes": ["The DFT code strained the relaxed crystal in B3LYP. Its stresses are corrected for a coarse k-mesh by runs of r²SCAN."], "values": {"bulk_modulus_in_GPa": 67, "shear_modulus_in_GPa": 29, "Young's_modulus_in_GPa": 77}, "structure": {"cell": {"a": 7.748, "b": 4.195, "c": 16.145}, "sites": [["La", "4c", 0.1488, 0.25, 0.2048], ["La", "4c", 0.2643, 0.25, 0.9561], ["S", "4c", 0.0147, 0.25, 0.3917], ["S", "4c", 0.1461, 0.25, 0.781], ["S", "4c", 0.3724, 0.25, 0.5675]], "relaxed_in": "B3LYP", "starting_structure": "a measured one from the Crystallography Open Database"}, "notes_on_the_results": {"notes": ["Elastic constants in GPa (atoms relaxed under strains of about 1%, x along a and y in the plane of a and b): C₁₁ = 87.1, C₁₂ = 48.0, C₁₃ = 53.9, C₂₂ = 133, C₂₃ = 44.2, C₃₃ = 98.9, C₄₄ = 29.8, C₅₅ = 31.3, C₆₆ = 32.8.", "A polycrystal, by Hill's mean: bulk modulus 67.3 GPa, shear modulus 29.5 GPa, Young's modulus 77.2 GPa, Poisson's ratio 0.31.", "Held at B3LYP's lattice and not its own, and with its atoms relaxed, r²SCAN gives a bulk modulus of 62.0 GPa and a shear modulus of 29.0 GPa."]}, "run_times": {"this_calculation": ["r²SCAN relaxation in a fixed cell for the elastic constants, 7 runs (20 atoms, 36 k-points): from 14 s (5 steps) to 53 s (4 steps) on 16 vCPUs, summing to 2.8 min.", "B3LYP relaxation in a fixed cell for the elastic constants, 6 runs (20 atoms, 8 k-points): from 20 s to 63 s (both of those: 3 steps) on 16 vCPUs, summing to 3.5 min.", "r²SCAN single point for the elastic constants, 12 runs (20 atoms): from 7 s (8 k-points) to 51 s (36 k-points) on 4 vCPUs (AMD EPYC), summing to 3.6 min.", "Together these used 1.9 vCPU-hours."]}}